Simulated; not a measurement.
{"formula": "CsLiCeCl6", "space_group": "P-31c", "property": "electric field gradients and quadrupole couplings", "method": {"name": "r²SCAN+rVV10", "program": "dft", "known_error": "In our tests on 74 crystals, 83 quadrupole couplings of various elements lay typically 10% from the measured ones, and within 25% four times in five, though small ones can be far off."}, "notes": ["The gradients are for atoms at rest. Vzz is the tensor's principal value of largest size. A coupling is the size of eQVzz/h, for the isotope's tabulated quadrupole moment Q (Stone, IAEA, INDC(NDS)-0833, 2021).", "Spin–orbit coupling is left out, which can move the gradients at and beside Ce. In our tests it moved some heavy elements' by next to nothing, and Bi's in Bi₂Se₃ by over half.", "The remaining notes are on the crystal's structure and ground state.", "The gap of a halide in r²SCAN+rVV10 is typically 25 to 35% too narrow, by our tests."], "values": {"sites": {"Cs": {"Vzz_1e21_V_per_m2": -5.75, "asymmetry": 0.0, "isotope": "133Cs", "quadrupole_coupling_size_MHz": 0.477, "highest_NQR_line_MHz": 0.102}, "Li": {"Vzz_1e21_V_per_m2": -0.015, "asymmetry": 0.0, "isotope": "7Li", "quadrupole_coupling_size_MHz": 0.014, "highest_NQR_line_MHz": 0.007}, "Ce": {"Vzz_1e21_V_per_m2": 0.55, "asymmetry": 0.0}, "Cl": {"Vzz_1e21_V_per_m2": 3.37, "asymmetry": 0.61, "Vzz_axis": "towards a neighbouring Ce", "isotope": "35Cl", "quadrupole_coupling_size_MHz": 6.66, "highest_NQR_line_MHz": 3.53}}}, "structure": {"cell": {"a": 6.698, "c": 15.491}, "sites": [["Cs", "2b", 0, 0, 0], ["Li", "2c", "1/3", "2/3", 0.25], ["Ce", "2d", "2/3", "1/3", 0.25], ["Cl", "12i", 0.0068, 0.3723, 0.1534]], "relaxed_in": "r²SCAN+rVV10", "starting_structure": "a calculated one from the Alexandria database"}, "ground_state": {"method": "r²SCAN+rVV10", "program": "dft", "energy_above_hull_meV_per_atom": 47, "magnetic_order": "none"}, "notes_on_the_results": {"notes": ["By Löwdin's projections, Cl's p orbital along the axis of Vzz holds 1.73 electrons, and the two across it 1.85 each on average. These counts move charge from anions to cations, so they compare only between sites with like neighbours, and to about 0.03 electron. In our tests an imbalance of under 0.2 electron followed the gradient poorly."]}, "run_times": {"this_property": ["r²SCAN+rVV10 single point with electric field gradients (18 atoms, 75 k-points): 29 s on 16 vCPUs (Intel Xeon).", "r²SCAN+rVV10 single point (18 atoms, 75 k-points): 36 s on 16 vCPUs (Intel Xeon).", "Together these used 17 vCPU-minutes."]}}